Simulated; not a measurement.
{"formula": "C30H30CoN4O10", "space_group": "P-1", "property": "electric field gradients and quadrupole couplings", "method": {"name": "r²SCAN+rVV10", "program": "dft", "known_error": "In our tests on 74 crystals, none a known magnet or with a U, 83 quadrupole couplings lay typically 10% from the measured ones, but small ones can be far off, and in four salts with nearly degenerate d orbitals Fe's Mössbauer splittings were mostly 1.6 to 3 times too large."}, "notes": ["The gradients are for atoms at rest. Vzz is the tensor's principal value of largest size. A coupling is the size of eQVzz/h, for the isotope's tabulated quadrupole moment Q (Stone, IAEA, INDC(NDS)-0833, 2021). A site's number counts its element's sites in the structure's order.", "The gradients are those of the magnetic state, whose order, uneven filling of the orbitals or slight distortion can give a site a gradient or an asymmetry that the structure's symmetry forbids. Where it makes a site's atoms differ, the largest is given. An NQR line leaves out the hyperfine field of that order, which would split it.", "Our tests had no ²H, and no ¹⁴N in a molecule. Where water or a CH₃, NH₃ or NH₄ group turns, a measured coupling is an average, and can be far smaller.", "The remaining notes are on the crystal's structure and ground state.", "Without a U, the gap in r²SCAN+rVV10 of a compound with moments on an open d shell can be several times too narrow.", "r²SCAN+rVV10 can choose the wrong magnetic order, or give one to a crystal that really has none."], "caution": "Some of these results are doubtful; see the notes after them.", "values": {"sites": {"N1": {"Vzz_1e21_V_per_m2": 0.73, "asymmetry": 0.37, "isotope": "14N", "quadrupole_coupling_size_MHz": 0.361, "highest_NQR_line_MHz": 0.305}, "N2": {"Vzz_1e21_V_per_m2": 3.07, "asymmetry": 0.86, "isotope": "14N", "quadrupole_coupling_size_MHz": 1.52, "highest_NQR_line_MHz": 1.47}, "H1": {"Vzz_1e21_V_per_m2": 2.9, "asymmetry": 0.05, "isotope": "2H", "quadrupole_coupling_size_MHz": 0.2, "highest_NQR_line_MHz": 0.153}, "H2": {"Vzz_1e21_V_per_m2": 2.88, "asymmetry": 0.06, "isotope": "2H", "quadrupole_coupling_size_MHz": 0.199, "highest_NQR_line_MHz": 0.152}, "H3": {"Vzz_1e21_V_per_m2": 2.82, "asymmetry": 0.08, "isotope": "2H", "quadrupole_coupling_size_MHz": 0.195, "highest_NQR_line_MHz": 0.15}, "H4": {"Vzz_1e21_V_per_m2": 2.71, "asymmetry": 0.08, "isotope": "2H", "quadrupole_coupling_size_MHz": 0.187, "highest_NQR_line_MHz": 0.144}, "H5": {"Vzz_1e21_V_per_m2": 2.74, "asymmetry": 0.16, "isotope": "2H", "quadrupole_coupling_size_MHz": 0.19, "highest_NQR_line_MHz": 0.15}, "H6": {"Vzz_1e21_V_per_m2": 2.62, "asymmetry": 0.07, "isotope": "2H", "quadrupole_coupling_size_MHz": 0.181, "highest_NQR_line_MHz": 0.139}, "H7": {"Vzz_1e21_V_per_m2": 2.87, "asymmetry": 0.08, "isotope": "2H", "quadrupole_coupling_size_MHz": 0.198, "highest_NQR_line_MHz": 0.153}, "H8": {"Vzz_1e21_V_per_m2": 2.8, "asymmetry": 0.1, "isotope": "2H", "quadrupole_coupling_size_MHz": 0.193, "highest_NQR_line_MHz": 0.15}, "H9": {"Vzz_1e21_V_per_m2": 2.74, "asymmetry": 0.08, "isotope": "2H", "quadrupole_coupling_size_MHz": 0.189, "highest_NQR_line_MHz": 0.146}, "H10": {"Vzz_1e21_V_per_m2": 2.79, "asymmetry": 0.03, "isotope": "2H", "quadrupole_coupling_size_MHz": 0.193, "highest_NQR_line_MHz": 0.146}, "H11": {"Vzz_1e21_V_per_m2": 2.78, "asymmetry": 0.04, "isotope": "2H", "quadrupole_coupling_size_MHz": 0.192, "highest_NQR_line_MHz": 0.146}, "H12": {"Vzz_1e21_V_per_m2": 2.77, "asymmetry": 0.09, "isotope": "2H", "quadrupole_coupling_size_MHz": 0.191, "highest_NQR_line_MHz": 0.148}, "H13": {"Vzz_1e21_V_per_m2": 2.88, "asymmetry": 0.06, "isotope": "2H", "quadrupole_coupling_size_MHz": 0.199, "highest_NQR_line_MHz": 0.152}, "H14": {"Vzz_1e21_V_per_m2": 2.74, "asymmetry": 0.06, "isotope": "2H", "quadrupole_coupling_size_MHz": 0.189, "highest_NQR_line_MHz": 0.145}, "H15": {"Vzz_1e21_V_per_m2": 2.74, "asymmetry": 0.04, "isotope": "2H", "quadrupole_coupling_size_MHz": 0.189, "highest_NQR_line_MHz": 0.144}, "Co": {"Vzz_1e21_V_per_m2": 9.85, "asymmetry": 0.59, "Vzz_axis": "at 64° to its shortest bond (to O)", "isotope": "59Co", "quadrupole_coupling_size_MHz": 100, "highest_NQR_line_MHz": 20.6}, "C1": {"Vzz_1e21_V_per_m2": 2.4, "asymmetry": 0.34}, "C2": {"Vzz_1e21_V_per_m2": -3.16, "asymmetry": 0.75}, "C3": {"Vzz_1e21_V_per_m2": -2.6, "asymmetry": 0.82}, "C4": {"Vzz_1e21_V_per_m2": 2.56, "asymmetry": 0.14}, "C5": {"Vzz_1e21_V_per_m2": 2.76, "asymmetry": 0.39}, "C6": {"Vzz_1e21_V_per_m2": 1.28, "asymmetry": 0.74}, "C7": {"Vzz_1e21_V_per_m2": 3.95, "asymmetry": 0.72}, "C8": {"Vzz_1e21_V_per_m2": 5.12, "asymmetry": 0.03}, "C9": {"Vzz_1e21_V_per_m2": -2.95, "asymmetry": 0.29}, "C10": {"Vzz_1e21_V_per_m2": 2.46, "asymmetry": 0.35}, "C11": {"Vzz_1e21_V_per_m2": 2.63, "asymmetry": 0.3}, "C12": {"Vzz_1e21_V_per_m2": 2.71, "asymmetry": 0.16}, "C13": {"Vzz_1e21_V_per_m2": 0.85, "asymmetry": 0.35}, "C14": {"Vzz_1e21_V_per_m2": 3.11, "asymmetry": 0.09}, "C15": {"Vzz_1e21_V_per_m2": 3.18, "asymmetry": 0.21}, "O1": {"Vzz_1e21_V_per_m2": 11.8, "asymmetry": 0.78, "isotope": "17O", "quadrupole_coupling_size_MHz": 7.33, "highest_NQR_line_MHz": 2.01}, "O2": {"Vzz_1e21_V_per_m2": -21.1, "asymmetry": 0.97, "isotope": "17O", "quadrupole_coupling_size_MHz": 13.1, "highest_NQR_line_MHz": 3.47}, "O3": {"Vzz_1e21_V_per_m2": 16.7, "asymmetry": 0.95, "isotope": "17O", "quadrupole_coupling_size_MHz": 10.3, "highest_NQR_line_MHz": 2.76}, "O4": {"Vzz_1e21_V_per_m2": 22.2, "asymmetry": 0.57, "isotope": "17O", "quadrupole_coupling_size_MHz": 13.7, "highest_NQR_line_MHz": 3.9}, "O5": {"Vzz_1e21_V_per_m2": 21.4, "asymmetry": 0.95, "isotope": "17O", "quadrupole_coupling_size_MHz": 13.2, "highest_NQR_line_MHz": 3.53}}}, "structure": {"cell": {"a": 8.076, "b": 9.095, "c": 9.536, "alpha": 85.56, "beta": 81.01, "gamma": 85.16}, "sites": [["N", "2i", 0.2318, 0.1496, 0.7723], ["N", "2i", 0.2309, 0.5315, 0.01], ["H", "2i", 0.0155, 0.6492, 0.4614], ["H", "2i", 0.1273, 0.121, 0.4481], ["H", "2i", 0.1728, 0.4742, 0.6166], ["H", "2i", 0.1543, 0.8814, 0.3468], ["H", "2i", 0.1709, 0.6293, 0.0458], ["H", "2i", 0.2774, 0.4118, 0.8311], ["H", "2i", 0.2625, 0.5914, 0.2665], ["H", "2i", 0.2867, 0.8561, 0.1801], ["H", "2i", 0.3265, 0.9955, 0.2884], ["H", "2i", 0.284, 0.8292, 0.6272], ["H", "2i", 0.4425, 0.9523, 0.611], ["H", "2i", 0.3998, 0.2644, 0.9571], ["H", "2i", 0.4127, 0.4338, 0.4362], ["H", "2i", 0.4497, 0.8878, 0.874], ["H", "2i", 0.4622, 0.8066, 0.4945], ["Co", "1a", 0, 0, 0], ["C", "2i", 0.0249, 0.6738, 0.5689], ["C", "2i", 0.0476, 0.159, 0.243], ["C", "2i", 0.0446, 0.7462, 0.8482], ["C", "2i", 0.057, 0.1937, 0.3793], ["C", "2i", 0.1118, 0.5778, 0.6539], ["C", "2i", 0.1225, 0.6112, 0.7947], ["C", "2i", 0.215, 0.5106, 0.8782], ["C", "2i", 0.2289, 0.9362, 0.2554], ["C", "2i", 0.3209, 0.439, 0.1011], ["C", "2i", 0.3269, 0.4866, 0.2356], ["C", "2i", 0.4023, 0.3038, 0.0611], ["C", "2i", 0.4115, 0.3977, 0.3306], ["C", "2i", 0.42, 0.8367, 0.6035], ["C", "2i", 0.4869, 0.2173, 0.1568], ["C", "2i", 0.4918, 0.2613, 0.2935], ["O", "2i", 0.0548, 0.7835, 0.9752], ["O", "2i", 0.1064, 0.1983, 0.7192], ["O", "2i", 0.123, 0.0362, 0.1791], ["O", "2i", 0.2211, 0.0431, 0.869], ["O", "2i", 0.3713, 0.2014, 0.7356]], "relaxed_in": "r²SCAN+rVV10", "starting_structure": "a measured one from the Crystallography Open Database"}, "ground_state": {"method": "r²SCAN+rVV10", "program": "dft", "energy_above_hull_meV_per_atom": 310, "magnetic_order": "ferromagnetic", "kind_of_order_is_decided_in_this_method": false}, "notes_on_the_results": {"notes": ["By Löwdin's projections, Co's d orbitals hold 7.28 electrons, and dxy + dx²−y² − (dxz + dyz)/2 − dz² is +0.41, with z along the axis of Vzz. These counts move charge from anions to cations, so they compare only between sites with like neighbours, and to about 0.03 electron. A positive imbalance makes Vzz more positive, but uneven p orbitals, which aren't counted, often outweigh it.", "Where the asymmetry is near 1, Vzz's sign and axis say little.", "The remaining notes are on the crystal's structure and ground state.", "Its volume ends 6% smaller than in the measured structure from which it began. The calculation leaves out thermal and zero-point expansion.", "The magnetic order is undecided, since the lowest states are too close to rank with confidence. The spins lie 8.1 Å or more apart and hardly couple, so they would be paramagnetic at all but the lowest temperatures."]}, "run_times": {"this_property": ["r²SCAN+rVV10 single point with electric field gradients (75 atoms, 64 k-points, spin-polarised): 5.2 min on 16 vCPUs (Intel Xeon).", "r²SCAN+rVV10 single point (75 atoms, 64 k-points, spin-polarised): 5.9 min on 16 vCPUs (Intel Xeon).", "Together these used 3.0 vCPU-hours."]}}